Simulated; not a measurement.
{"formula": "Rb2PbW3O12", "space_group": "R-3m", "property": "relaxed structure and formation energy", "method": {"name": "r²SCAN", "program": "dft", "known_error": "On oxides and halides in our tests, it missed measured formation enthalpies by 0.07 eV per atom and volumes by 1% on average. Its competing phases and elements may have used any of our builds. Put on one zero, their energies agreed within 0.13 meV per atom in nine of ten, but about one magnetic run in fifty ended in another state."}, "notes": ["A learned potential took the relaxation's first steps, and DFT finished it. No distortion of lower symmetry was looked for, except any that an order of spins or orbitals brings, so the crystal may be unstable against one.", "The values with spin–orbit coupling rest on a further run, with no atom moved. All the others leave it out. In our tests on four compounds of Pb, formation energies lay 0.12 eV per atom below measured enthalpies on average without the coupling, and 0.03 below with it.", "The hull is built from a list of measured and predicted phases of these elements, in the same method. Most of those were relaxed by a learned potential and then loosely by DFT, which in a few left the potential's cell as it was.", "In our tests the cohesive energies of 22 transition metals missed by 0.4 eV per atom on average, and a compound carries its elements' errors in proportion.", "Without spin–orbit coupling, which lowers free atoms of Tl, Pb, Bi and Po, the cohesive energy is too high.", "A label such as O1 counts that element's sites, in the structure's order.", "The formation energy is relative to bcc Rb, fcc Pb, bcc W and O₂ molecules.", "Our list of phases has no other structure of this formula, so none was compared.", "The gap in r²SCAN is typically 20 to 30% too narrow, by our tests.", "With spin–orbit coupling a gap in r²SCAN is usually too narrow, so it needn't be nearer the real one than the gap without."], "structure": {"cell": {"a": 7.341, "c": 18.262}, "sites": [["Rb", "6c", 0, 0, 0.3704], ["Pb", "3a", 0, 0, 0], ["W", "9d", 0.5, 0, 0.5], ["O", "18h", 0.1219, 0.8781, 0.1804], ["O", "18h", 0.1412, 0.8588, 0.9349]], "relaxed_in": "r²SCAN", "before_relaxation": {"source": "a calculated one from the Alexandria database", "space_group": "R-3m", "cell": {"a": 7.469, "c": 18.534}, "sites": [["Rb", "6c", 0, 0, 0.3683], ["Pb", "3a", 0, 0, 0], ["W", "9d", 0.5, 0, 0.5], ["O", "18h", 0.1224, 0.8776, 0.1806], ["O", "18h", 0.1417, 0.8583, 0.9353]]}}, "values": {"formation_energy_eV_per_atom": -2.121, "energy_above_hull_meV_per_atom": 36, "cohesive_energy_eV_per_atom": 5.58, "band_gap_eV": 2.88, "gap_is_direct": false, "least_direct_gap_eV": 2.98, "density_g_per_cm3": 6.56, "volume_Å3_per_atom": 15.79, "magnetic_order": "none", "formation_energy_with_spin_orbit_eV_per_atom": -2.098, "band_gap_with_spin_orbit_eV": 2.7, "least_direct_gap_with_spin_orbit_eV": 2.78, "dimensions_of_bonding": 3, "is_polar": false, "nearest_neighbours_Å": {"W–O": 1.88, "Pb–O": 2.15, "Rb–O": 3.07}, "neighbours": {"Rb": "18 O at 3.07 to 3.80 Å", "Pb": "6 O at 2.15 Å [PbO₆ octahedron]", "W": "6 O (2 at 1.88 and 4 at 1.92 Å) [WO₆ octahedron]", "O1": "2 W at 1.92 Å (147° apart) and 3 Rb (1 at 3.42, 1 at 3.75 and 1 at 3.80 Å)", "O2": "1 W at 1.88 Å, 1 Pb at 2.15 Å (W–O–Pb 133°) and 3 Rb (1 at 3.07 and 2 at 3.72 Å)"}, "shortest_distances_of_other_pairs_Å": {"W–W": 3.67, "Pb–W": 3.71}, "lowest_mixture_of_other_formulas": [{"formula": "Rb2W2O7", "space_group": "P2_1/c", "share_of_atoms": 0.611, "formation_energy_eV_per_atom": -2.39, "structure_is_from": "the Materials Project"}, {"formula": "PbWO4", "space_group": "I4_1/a", "share_of_atoms": 0.333, "formation_energy_eV_per_atom": -2.085, "structure_is_from": "the Materials Project"}, {"formula": "O2", "space_group": "C2/m", "share_of_atoms": 0.056, "formation_energy_eV_per_atom": -0.028, "structure_is_from": "the Materials Project"}], "energy_above_that_mixture_meV_per_atom": 36}, "notes_on_the_results": {"notes": ["Through its 6 O, Pb shares corners with 6 W. Through its 6 O, W shares corners with 2 Pb and 4 W (W–O–W 147°). That count leaves out Rb.", "No moments survive from a start with parallel spins.", "The band gap is indirect, from a point near k = (0.18, 0.12, 0.94) to the zone-boundary point k = (0.5, 0, 0.5). The least direct gap lies at a point near k = (0.33, 0.33, 0). Here k is in the reciprocal axes of the conventional cell."]}, "run_times": {"relaxation_and_ground_state": ["The learned potential PET-MAD, first guess at the structure, which DFT may not use (18 atoms): 11 s on 4 vCPUs (AMD EPYC).", "r²SCAN single point, 3 runs (18 atoms): from 8 s (3×3×3 k-mesh) to 15 s (5×5×5 k-mesh) on 4 vCPUs (Intel Xeon), summing to 35 s.", "r²SCAN relaxation (18 atoms, 3×3×3 k-mesh, 5 steps): 14 s on 4 vCPUs (Intel Xeon).", "r²SCAN single point with band energies, 2 runs (18 atoms, 3×3×3 k-mesh): 14 s (bands at 29 k-points) and 17 s (bands at 34 k-points) on 4 vCPUs (Intel Xeon).", "r²SCAN+SOC single point with band energies, 2 runs (18 atoms, 3×3×3 k-mesh): 6 s (bands at 11 k-points) and 7 s (with a search for the band edges over many further k-points) on 16 vCPUs (AMD EPYC).", "Together these used 9.5 vCPU-minutes."]}}